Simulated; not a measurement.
{"formula": "Mn2VGa", "space_group": "Fm-3m", "property": "relaxed structure and ground state", "method": {"name": "r²SCAN", "program": "VASP 6.6.1", "in_general": "The crystal is relaxed with density functional theory in VASP, a plane-wave PAW code, using r²SCAN, a meta-GGA functional, with spin. DFT starts from a learned potential's guess (PET-MAD or PET-OMat) where that lies near the starting structure, and from the starting structure too where the guess goes far. A few collinear magnetic orders are tried wherever a moment survives, and the relaxation keeps the starting symmetry unless such an order lowers it. All this is at 0 K, for perfectly ordered crystals, without zero-point energy, spin–orbit coupling, a Hubbard U or long-range dispersion forces. VASP gives the energies, forces and stresses, and our own optimiser moves the atoms and the cell, with the stress corrected for the finite cutoff.", "caveats": ["In our tests r²SCAN made most magnetic metals' net moments too large, a few by over half. A weak moment can be several times too large, and even a large one may not be real."]}, "notes": ["In our tests r²SCAN made most magnetic metals' net moments too large, a few by over half. A weak moment can be several times too large, and even a large one may not be real."], "structure": {"cell": {"a": 6.06}, "sites": [["Mn", "8c", 0.25, 0.25, 0.25], ["V", "4a", 0, 0, 0], ["Ga", "4b", 0.5, 0.5, 0.5]], "relaxed_in": "r²SCAN", "starting_structure": "a calculated one from the Materials Project", "before_relaxation": {"space_group": "Fm-3m", "cell": {"a": 6.058}, "sites": [["Mn", "8c", 0.25, 0.25, 0.25], ["V", "4a", 0, 0, 0], ["Ga", "4b", 0.5, 0.5, 0.5]]}}, "values": {"volume_Å3_per_atom": 13.91, "density_g_per_cm3": 6.88, "formation_energy_eV_per_atom": -0.309, "cohesive_energy_eV_per_atom": 3.79, "band_gap_eV": 0.0, "magnetic_order": "ferrimagnetic", "net_spin_moment_μB_per_formula_unit": 4.46, "largest_atomic_spin_moment_μB": 3.39}, "notes_on_the_results": {"notes": ["Relaxed Mn₂VGa: space group Fm-3m, 4 atoms in the primitive cell, 13.91 Å³ per atom, 6.88 g/cm³", "Neighbours: Mn has 4 Ga at 2.62 Å, 4 V at 2.62 Å and 6 Mn at 3.03 Å. V has 8 Mn at 2.62 Å and 6 Ga at 3.03 Å. Ga has 8 Mn at 2.62 Å and 6 V at 3.03 Å.", "Formation energy: −0.309 eV per atom, from antiferromagnetic δ-Mn (space group Im-3m, lower in r²SCAN than its usual form), bcc V (space group Im-3m) and α-Ga (space group Cmce).", "Cohesive energy: 3.79 eV per atom, from free atoms. The elements' own are Mn 3.23, V 4.65, Ga 2.84. These all leave out spin–orbit coupling, which usually lowers a free atom's energy more than a bound one's, and so would probably lower the crystal's cohesive energy by up to about 0.03 eV per atom.", "Magnetism: ferrimagnetic, with a net moment of 4.46 μB per formula unit (μ₀M = 0.934 T). Spins are opposed in all of the Mn–V pairs at 2.62 Å and in none of the Mn–Mn pairs at 3.03 Å. The moments within atomic spheres, whose radii are about 0.4 of each atom's shortest bond and so grow with it, are Mn 3.39, V −2.03, Ga −0.04 μB.", "This is the lowest state found from eight collinear starts. On the structure relaxed from parallel spins, rougher runs with fewer k-points give the states these energies in meV per Mn or V atom, by the share of pairs that are opposed: this order (all of Mn–V at 2.62 Å and none of Mn–Mn at 3.03 Å), 0; 3/4 of Mn–V at 2.62 Å and half of Mn–Mn at 3.03 Å (1.2 μB on V), +176; 2/3 of Mn–Mn at 3.03 Å (no moment on V), +244. Some spins of a parallel start turned over by themselves, so there is no relaxed parallel state to compare with. The list leaves out further states, from +333 up.", "Band gap (r²SCAN): none, so it is a metal. The density of states at the Fermi level, averaged over about 0.1 eV, is 0.50 per eV per atom. Its spin polarisation is 7%, in favour of the minority spin."]}, "run_times": {"this_calculation": ["VASP, r²SCAN single point, 10 runs (spin-polarised, light settings): from 38 s (4 atoms, 5×5×5 k-mesh) to 36 min (8 atoms, 216 k-points) on 4 vCPUs (Intel Xeon), summing to 70 min.", "VASP, r²SCAN single point (8 atoms, 500 k-points, spin-polarised): 9.1 min on 16 vCPUs (Intel Xeon).", "The learned potential PET-OMat, finite-difference Hessian to precondition DFT's relaxation, 3 runs: from 10 s (4 atoms) to 11 s (8 atoms) on 4 vCPUs (Intel Xeon), summing to 31 s.", "VASP, r²SCAN relaxation (4 atoms, 432 k-points, spin-polarised, 4 steps): 5.3 min on 4 vCPUs (Intel Xeon).", "VASP, r²SCAN relaxation, 2 runs (spin-polarised): 2.8 min (4 atoms, 2,000 k-points, 2 steps) and 15 min (8 atoms, 196 k-points, 6 steps) on 16 vCPUs (Intel Xeon).", "VASP, r²SCAN single point with band energies (4 atoms, 2,000 k-points, bands at 72 k-points, spin-polarised): 3.6 min on 16 vCPUs (AMD EPYC).", "Together these used 13 vCPU-hours."]}}